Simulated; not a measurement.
{"formula": "Hf", "space_group": "P6_3/mmc", "property": "relaxed structure and ground state", "method": {"name": "optB88-vdW", "program": "VASP 6.6.1", "in_general": "The crystal is relaxed with density functional theory in VASP, a plane-wave PAW code, using optB88-vdW, a nonlocal van der Waals functional, with spin. DFT starts from a learned potential's guess (PET-MAD or PET-OMat) where that lies near the starting structure, and from the starting structure too where the guess goes far. A few collinear magnetic orders are tried wherever a moment survives, and the relaxation keeps the starting symmetry unless such an order lowers it. All this is at 0 K, for perfectly ordered crystals, without zero-point energy, spin–orbit coupling or a Hubbard U. VASP gives the energies, forces and stresses, and our own optimiser moves the atoms and the cell, with the stress corrected for the finite cutoff."}, "values": {"volume_Å3_per_atom": 22.06, "density_g_per_cm3": 13.43, "formation_energy_eV_per_atom": 0.0, "band_gap_eV": 0.0, "magnetic_order": "none"}, "structure": {"cell": {"a": 3.181, "c": 5.034}, "sites": [["Hf", "2c", "1/3", "2/3", 0.25]], "relaxed_in": "optB88-vdW", "starting_structure": "a measured one from the Crystallography Open Database", "before_relaxation": {"space_group": "P6_3/mmc", "cell": {"a": 3.196, "c": 5.051}, "sites": [["Hf", "2c", "1/3", "2/3", 0.25]]}}, "measured": ["Measured at an unlisted temperature: a = 3.196 Å and c = 5.051 Å (Russell, Journal of Applied Physics 24, 232, 1953; COD 1539076). The relaxed volume is 1.3% smaller."], "notes_on_the_results": {"notes": ["Relaxed Hf: space group P6_3/mmc, 2 atoms in the primitive cell, 22.06 Å³ per atom, 13.43 g/cm³", "Neighbours: Hf has 12 Hf (6 at 3.12 and 6 at 3.18 Å) [anticuboctahedron].", "Formation energy: 0.000 eV per atom, from hcp Hf (space group P6_3/mmc).", "Magnetism: no moments. No lower state came from starting with parallel spins.", "Band gap (optB88-vdW): none, so it is a metal. The density of states at the Fermi level, averaged over about 0.1 eV, is 0.73 per eV per atom."]}, "run_times": {"this_calculation": ["VASP, optB88-vdW single point, 3 runs (2 atoms, light settings): from 11 s (1,152 k-points) to 27 s (1,152 k-points, spin-polarised) on 16 vCPUs (AMD EPYC), summing to 54 s.", "The learned potential PET-OMat, finite-difference Hessian to precondition DFT's relaxation, 2 runs (2 atoms): 8 s each on 4 vCPUs (AMD EPYC).", "VASP, optB88-vdW relaxation, 2 runs (2 atoms): 55 s (1,176 k-points, 4 steps) and 55 s (3,179 k-points, 3 steps) on 16 vCPUs.", "VASP, optB88-vdW single point with band energies (2 atoms, 1,152 k-points, bands at 222 k-points): 31 s on 16 vCPUs (Intel Xeon).", "Together these used 53 vCPU-minutes."]}}